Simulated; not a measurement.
{"formula": "Cu2Sb", "space_group": "P4/nmm", "property": "relaxed structure and ground state", "method": {"name": "vdW-DF2", "program": "VASP 6.6.1", "in_general": "The crystal is relaxed with density functional theory in VASP, a plane-wave PAW code, using vdW-DF2, a nonlocal van der Waals functional, with spin. DFT starts from a learned potential's guess (PET-MAD or PET-OMat) where that lies near the starting structure, and from the starting structure too where the guess goes far. A few collinear magnetic orders are tried wherever a moment survives, and the relaxation keeps the starting symmetry unless such an order lowers it. All this is at 0 K, for perfectly ordered crystals, without zero-point energy, spin–orbit coupling or a Hubbard U. VASP gives the energies, forces and stresses, and our own optimiser moves the atoms and the cell, with the stress corrected for the finite cutoff."}, "values": {"volume_Å3_per_atom": 18.93, "density_g_per_cm3": 7.28, "formation_energy_eV_per_atom": 0.126, "band_gap_eV": 0.0, "magnetic_order": "none"}, "structure": {"origin_choice": 2, "cell": {"a": 4.22, "c": 6.377}, "sites": [["Cu", "2a", 0.75, 0.25, 0], ["Cu", "2c", 0.25, 0.25, 0.2589], ["Sb", "2c", 0.25, 0.25, 0.7026]], "relaxed_in": "vdW-DF2", "starting_structure": "a measured one from the Crystallography Open Database", "before_relaxation": {"space_group": "P4/nmm", "origin_choice": 2, "cell": {"a": 4.001, "c": 6.104}, "sites": [["Cu", "2a", 0.75, 0.25, 0], ["Cu", "2c", 0.25, 0.25, 0.27], ["Sb", "2c", 0.25, 0.25, 0.7]]}}, "measured": ["Measured at an unlisted temperature: a = 4.001 Å and c = 6.104 Å (Zeitschrift für Kristallographie 171, 23, 1985; COD 9008317). The relaxed volume is 16.2% larger. In the measured cell, the relaxed fractional coordinates put every atom within 0.07 Å of its measured place."], "notes_on_the_results": {"notes": ["Relaxed Cu₂Sb: space group P4/nmm, 6 atoms in the primitive cell, 18.93 Å³ per atom, 7.28 g/cm³", "Neighbours: Cu1 has 8 Cu (4 at 2.68 and 4 at 2.98 Å) and 4 Sb at 2.84 Å [cuboctahedron]. Cu2 has 4 Cu at 2.68 Å and 5 Sb (1 at 2.83 and 4 at 2.99 Å). Sb has 9 Cu (1 at 2.83, 4 at 2.84 and 4 at 2.99 Å). The shortest Sb–Sb distance is 3.95 Å.", "Formation energy: 0.126 eV per atom, from fcc Cu (space group Fm-3m) and rhombohedral Sb (space group R-3m).", "Magnetism: no moments. No lower state came from starting with parallel spins.", "Band gap (vdW-DF2): none, so it is a metal. The density of states at the Fermi level, averaged over about 0.1 eV, is 0.39 per eV per atom."]}, "run_times": {"this_calculation": ["VASP, vdW-DF2 single point, 4 runs (6 atoms): from 30 s (216 k-points, light settings) to 50 s (216 k-points, spin-polarised, light settings) on 16 vCPUs, summing to 2.9 min.", "The learned potential PET-OMat, finite-difference Hessian to precondition DFT's relaxation, 2 runs (6 atoms): 9 to 12 s each on 4 vCPUs (AMD EPYC).", "VASP, vdW-DF2 relaxation, 2 runs (6 atoms, 4 steps): 2.5 min (245 k-points) and 2.7 min (392 k-points) on 16 vCPUs.", "VASP, vdW-DF2 single point with band energies (6 atoms, 384 k-points, bands at 123 k-points): 94 s on 16 vCPUs (Intel Xeon).", "Together these used 2.6 vCPU-hours."]}}